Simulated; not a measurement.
{"formula": "SrZn6Ga2", "space_group": "P4/mmm", "property": "relaxed structure and formation energy", "method": {"name": "r²SCAN", "program": "dft", "known_error": "On alloys and other crystals with few anions or none in our tests, it missed measured formation enthalpies by 0.05 eV per atom and volumes by 1.5% on average. Its competing phases and elements may have used any of our builds. Put on one zero, their energies agreed within 0.13 meV per atom in nine of ten, but about one magnetic run in fifty ended in another state."}, "notes": ["The hull is built from a list of measured and predicted phases of these elements, in the same method. Most of those were relaxed by a learned potential and then loosely by DFT, which in a few left the potential's cell as it was.", "The states at the Fermi level are averaged over about 0.1 eV.", "A label such as Zn1 counts that element's sites, in the structure's order.", "The formation energy is relative to fcc Sr (ferromagnetic in r²SCAN, unlike the real metal; the moments lower that metal by about 8 meV per Sr atom), hcp Zn and α-Ga.", "Our list of phases has no other structure of this formula, so none was compared."], "structure": {"cell": {"a": 4.224, "c": 8.78}, "sites": [["Sr", "1a", 0, 0, 0], ["Zn", "1b", 0, 0, 0.5], ["Zn", "1d", 0.5, 0.5, 0.5], ["Zn", "4i", 0, 0.5, 0.3091], ["Ga", "2h", 0.5, 0.5, 0.1486]], "relaxed_in": "r²SCAN", "before_relaxation": {"source": "a calculated one from the Alexandria database", "space_group": "P4/mmm", "cell": {"a": 4.212, "c": 9.199}, "sites": [["Sr", "1a", 0, 0, 0], ["Zn", "1b", 0, 0, 0.5], ["Zn", "1d", 0.5, 0.5, 0.5], ["Zn", "4i", 0, 0.5, 0.3081], ["Ga", "2h", 0.5, 0.5, 0.1429]]}}, "values": {"formation_energy_eV_per_atom": -0.201, "energy_above_hull_meV_per_atom": 94, "cohesive_energy_eV_per_atom": 2.01, "band_gap_eV": 0.0, "states_at_fermi_level_per_eV_per_atom": 0.26, "unenhanced_sommerfeld_coefficient_mJ_per_K2_per_mol_of_atoms": 0.6, "density_g_per_cm3": 6.57, "volume_Å3_per_atom": 17.41, "magnetic_order": "none", "dimensions_of_bonding": 3, "is_polar": false, "nearest_neighbours_Å": {"Zn–Ga": 2.54, "Zn–Zn": 2.7, "Sr–Ga": 3.26}, "neighbours": {"Sr": "8 Ga at 3.26 Å and 8 Zn at 3.44 Å", "Zn1": "12 Zn (8 at 2.70 and 4 at 2.99 Å) [distorted cuboctahedron]", "Zn2": "12 Zn (8 at 2.70 and 4 at 2.99 Å) and 2 Ga at 3.08 Å", "Zn3": "2 Ga at 2.54 Å, 8 Zn (4 at 2.70 and 4 at 2.99 Å) and 2 Sr at 3.44 Å [1 more Zn at 3.35 Å]", "Ga": "5 Zn (4 at 2.54 and 1 at 3.08 Å), 1 Ga at 2.61 Å and 4 Sr at 3.26 Å"}, "lowest_mixture_of_other_formulas": [{"formula": "Sr4Zn51", "space_group": "R-3", "share_of_atoms": 0.698, "formation_energy_eV_per_atom": -0.219, "structure_is_from": "the Materials Project"}, {"formula": "Sr2ZnGa7", "space_group": "P-4m2", "share_of_atoms": 0.191, "formation_energy_eV_per_atom": -0.468, "structure_is_from": "Alexandria"}, {"formula": "SrGa4", "space_group": "I4/mmm", "share_of_atoms": 0.111, "formation_energy_eV_per_atom": -0.479, "structure_is_from": "the Materials Project"}], "energy_above_that_mixture_meV_per_atom": 94}, "notes_on_the_results": {"notes": ["DFT reaches this structure both by itself and after a learned potential has taken the relaxation's first steps. No distortion of lower symmetry was looked for, except any that an order of spins or orbitals brings, so the crystal may be unstable against one.", "No lower state came from starting with parallel spins."]}, "run_times": {"relaxation_and_ground_state": ["The learned potential PET-MAD, first guess at the structure, which DFT may not use (9 atoms): 11 s on 4 vCPUs (AMD EPYC).", "r²SCAN single point, 6 runs (9 atoms): from 8 s (64 k-points, spin-polarised) to 15 s (512 k-points) on 4 vCPUs (AMD EPYC), summing to 60 s.", "r²SCAN relaxation, 2 runs (9 atoms): 10 s (100 k-points, 5 steps) and 16 s (216 k-points, 7 steps) on 4 vCPUs (AMD EPYC).", "r²SCAN relaxation (9 atoms, 512 k-points, 5 steps): 10 s on 16 vCPUs (AMD EPYC).", "r²SCAN single point with band energies (9 atoms, 294 k-points, bands at 148 k-points): 8 s on 16 vCPUs (Intel Xeon).", "Together these used 11 vCPU-minutes."]}}